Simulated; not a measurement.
{"formula": "KYHgS3", "space_group": "Cmcm", "property": "band gap", "method": {"name": "HSE06, without phonons or spin–orbit coupling, but for the values that name the coupling", "program": "dft", "known_error": "In our tests on 150 semiconductors to which it gave 1 to 4 eV, HSE06 missed the measured gap by 0.3 eV on average, and was up to about 1 eV too narrow in ionic ones."}, "notes": ["The change that spin–orbit coupling makes to the gap is from HSE06 made self-consistent with it."], "structure": {"cell": {"a": 4.077, "b": 14.09, "c": 10.627}, "sites": [["K", "4c", 0, 0.2633, 0.25], ["Y", "4a", 0, 0, 0], ["Hg", "4c", 0, 0.5557, 0.25], ["S", "4c", 0, 0.936, 0.25], ["S", "8f", 0, 0.3699, 0.5414]], "relaxed_in": "r²SCAN+rVV10", "starting_structure": "a calculated one from the Alexandria database"}, "values": {"band_gap_eV": 2.89, "gap_type": "direct", "valence_top_at": "Γ", "conduction_bottom_at": "Γ", "least_direct_gap_eV": 2.89, "band_gap_with_spin_orbit_eV": 2.86, "least_direct_gap_with_spin_orbit_eV": 2.86}, "ground_state": {"method": "r²SCAN+rVV10", "program": "dft", "energy_above_hull_meV_per_atom": 68, "band_gap_eV": 2.24, "band_gap_with_spin_orbit_eV": 2.22, "magnetic_order": "none"}, "run_times": {"this_property": ["HSE06 single point, 2 runs (12 atoms): 5 s (12 k-points) and 9 s (48 k-points) on 16 vCPUs (AMD EPYC).", "HSE06+SOC single point (12 atoms, 12 k-points): 19 s on 16 vCPUs (AMD EPYC).", "Together these used 8.8 vCPU-minutes."]}}